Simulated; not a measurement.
{"material": "WRh₃ on GaP(001)", "family": "metallic compounds on III–V and II–VI semiconductors", "design": {"semiconductor": "GaP", "face": "(001)", "contact": "WRh3"}, "name": "WRh₃ on GaP(001)", "semiconductor": "GaP", "semiconductor_face": "(001)", "contact": "WRh3", "contact_structure": "relaxed from COD 1523678", "contact_space_group": "P6_3/mmc", "spin": "none, so any magnetic order is left out", "terminating_element": null, "segregated_element": null, "method": "Periodic cells of alternating semiconductor and contact, each with two interfaces and its own orientation of the contact, which takes the strain. The learned potential PET-MAD chose each cell's endings and arrangement. Our DFT code then relaxed all but the semiconductor's middle in r²SCAN (PAW, 480 eV). A barrier joins r²SCAN's Fermi level to the bulk's HSE06 band edges through the electrostatic potential in that middle, with spin–orbit coupling in the valence edge. It and the interface energy are means of the cell's two interfaces. The interface energy is against the bulk semiconductor and the strained contact, whose strain energy is the learned potential's, at the chemical potentials given, which are in the middle of any range that is left free, and against the pure element for any added atoms. That with no reservoir has each cell at the potentials that favour it least, of those that the two crystals allow. A relaxation has settled once its forces are under 0.12 eV/Å and the next step promises under 0.03 eV, or once they are under 0.35 eV/Å and two steps have gained under 0.03 eV.", "check_against_measurements": {"summary": "This method failed its comparison with measurements on such contacts. Against 47 published barriers of cleanly laid contacts on III–V crystals, nearly all pure metals and two on an antimony-covered face, it was 0.30 eV off (root mean square), and 0.19 eV too low on average. The difference between two contacts on one crystal was 0.22 eV off, which is worse than the 0.17 eV of predicting none, though the difference between two semiconductors under one metal did beat that. These compounds, the ordered alloys and interface energies are unchecked. So these values are this method's, and aren't known to be a real contact's.", "properties": {}}, "notes": ["every interface is clean and at 0 K; the search lets the outer 3 to 4 Å of each crystal mix, which for a reactive metal can take up most or all of the contact, as that may be only 11 Å thick", "the search is short and can miss the lowest arrangement, and the barriers have no image lowering or band bending", "the k-mesh is shifted to leave out the zone's centre, so states at a band's very edge aren't sampled; a negative barrier means that the Fermi level lies in the band, and its size is rough", "VASP supplied the band edges' small steps from the k-mesh to the true extrema, and the spin–orbit shift"], "caution": "Some of these results are doubtful; see the notes after them.", "electron_barrier_eV": 1.25, "hole_barrier_eV": 0.99, "hse06_band_gap_eV": 2.23, "interface_energy_J_per_m2": 0.56, "interface_energy_with_no_reservoir_J_per_m2": 1.03, "values_are": "means over the cells", "cells_without_a_result": 0, "barrier_standard_error_eV": 0.11, "barrier_standard_error_is": "from these cells' scatter", "chemical_potentials_against_the_elements_eV": {"Ga": -0.53, "P": -0.53, "W": -0.56, "Rh": -0.19}, "cells": [{"contact_face": "(10-10)", "contact_strains_percent": [0.5, -0.3], "area_angstrom2": 118.8, "formula": "Ga64P72Rh81W20", "electron_barrier_eV": 1.36, "hole_barrier_eV": 0.88, "interface_energy_J_per_m2": 0.44, "k_mesh": [6, 2, 1], "largest_force_eV_per_angstrom": 0.069, "relaxation_settled": true, "thickest_mixed_layer_angstrom": 1.4, "contact_atoms": 101, "contact_atoms_over_3.6_angstrom_from_the_semiconductors": 41, "structure_from_the_learned_potential": {"lattice_angstrom": [[3.854, 3.854, 0.0], [-15.415, 15.415, 0.0], [-7.017, 7.262, 34.706]], "species": ["W", "Rh", "Rh", "Rh", "Rh", "Rh", "W", "W", "W", "W", "Rh", "Rh", "Rh", "Rh", "Rh", "Rh", "Rh", "Rh", "Rh", "Rh", "P", "Rh", "P", "Rh", "Rh", "Rh", "P", "P", "Rh", "P", "Rh", "P", "Rh", "P", "P", "Rh", "Rh", "Rh", "Ga", "Ga", "Ga", "Ga", "Ga", "Ga", "Ga", "Ga", "P", "P", "P", "P", "P", "P", "P", "P", "Ga", "Ga", "Ga", "Ga", "Ga", "Ga", "Ga", "Ga", "P", "P", "P", "P", "P", "P", "P", "P", "Ga", "Ga", "Ga", "Ga", "Ga", "Ga", "Ga", "Ga", "P", "P", "P", "P", "P", "P", "P", "P", "Ga", "Ga", "Ga", "Ga", "Ga", "Ga", "Ga", "Ga", "P", "P", "P", "P", "P", "P", "P", "P", "Ga", "Ga", "Ga", "Ga", "Ga", "Ga", "Ga", "Ga", "P", "P", "P", "P", "P", "P", "P", "P", "Ga", "Ga", "Ga", "Ga", "Ga", "Ga", "Ga", "Ga", "P", "P", "P", "P", "P", "P", "P", "P", "Ga", "Ga", "Ga", "Ga", "Ga", "Ga", "Ga", "Ga", "P", "P", "P", "P", "P", "P", "P", "P", "Ga", "Ga", "Ga", "Ga", "Ga", "Ga", "Ga", "Ga", "P", "Rh", "Rh", "P", "P", "P", "Rh", "P", "Rh", "Rh", "P", "P", "Rh", "Rh", "Rh", "Rh", "Rh", "Rh", "P", "Rh", "Rh", "Rh", "Rh", "Rh", "Rh", "Rh", "Rh", "Rh", "Rh", "W", "W", "W", "W", "Rh", "Rh", "Rh", "Rh", "Rh", "W", "Rh", "Rh", "Rh", "Rh", "Rh", "W", "W", "W", "W", "W", "Rh", "Rh", "Rh", "Rh", "Rh", "Rh", "Rh", "Rh", "Rh", "Rh", "Rh", "Rh", "Rh", "Rh", "Rh", "Rh", "Rh", "Rh", "Rh", "Rh", "W", "W", "W", "W", "W", "Rh", "Rh", "Rh", "Rh", "Rh"], "cartesian_positions_angstrom": [[-13.834, 17.301, -13.717], [-2.764, 9.884, -13.514], [-11.951, 19.184, -13.627], [-5.738, 13.112, -13.482], [0.468, 6.874, -13.485], [-8.876, 16.187, -13.461], [-4.618, 8.062, -13.482], [-1.541, 4.91, -13.474], [-7.688, 11.109, -13.438], [-10.8, 14.254, -13.428], [-7.016, 8.521, -12.741], [-2.122, 7.329, -12.697], [-13.34, 14.812, -12.746], [-5.248, 10.527, -12.627], [-4.125, 5.545, -12.812], [1.018, 4.319, -12.689], [-8.314, 13.663, -12.673], [-11.433, 16.773, -12.698], [-0.808, 2.361, -12.681], [-10.195, 11.789, -12.557], [3.284, 4.272, -11.344], [-13.966, 16.904, -11.123], [-0.624, 3.907, -10.973], [-9.87, 15.27, -11.015], [-6.391, 12.565, -10.893], [-3.342, 9.262, -10.833], [-3.952, 7.042, -10.987], [-4.199, 11.549, -10.844], [-11.793, 13.296, -10.836], [-1.16, 8.31, -10.858], [-0.282, 6.204, -10.838], [-12.154, 15.544, -10.848], [-7.771, 10.055, -10.742], [-8.646, 12.097, -10.8], [-7.541, 14.731, -10.776], [-2.746, 4.908, -10.682], [-5.864, 7.91, -10.113], [1.502, 4.068, -9.959], [-9.956, 13.389, -9.102], [1.59, 6.44, -9.283], [-5.805, 10.211, -9.283], [-13.16, 13.336, -8.88], [-9.328, 9.775, -8.805], [-2.203, 9.594, -8.711], [-1.622, 5.905, -8.739], [-13.612, 17.258, -8.728], [-5.774, 7.805, -7.614], [-1.869, 3.948, -7.43], [-9.67, 15.3, -7.551], [1.917, 3.879, -7.564], [-13.513, 15.282, -7.512], [-5.735, 11.672, -7.473], [-9.683, 11.643, -7.476], [-1.904, 7.742, -7.371], [-7.655, 7.712, -6.156], [-7.717, 11.586, -6.147], [-3.799, 3.874, -6.083], [-3.91, 7.703, -6.144], [3.824, 3.848, -6.161], [0.065, 3.838, -6.123], [-11.603, 11.539, -6.134], [-11.562, 15.413, -6.138], [-7.708, 9.634, -4.769], [-7.708, 13.488, -4.769], [-3.854, 5.781, -4.769], [-3.854, 9.634, -4.769], [0.0, 1.927, -4.769], [0.0, 5.781, -4.769], [-11.561, 13.488, -4.769], [-11.561, 17.342, -4.769], [-5.781, 5.781, -3.406], [-5.781, 9.634, -3.406], [-1.927, 1.927, -3.406], [-1.927, 5.781, -3.406], [-9.634, 17.342, -3.406], [1.927, 1.927, -3.406], [-9.634, 9.634, -3.406], [-9.634, 13.488, -3.406], [-5.781, 7.708, -2.044], [-5.781, 11.561, -2.044], [-1.927, 3.854, -2.044], [-1.927, 7.708, -2.044], [-13.488, 15.415, -2.044], [1.927, 3.854, -2.044], [-9.634, 11.561, -2.044], [-9.634, 15.415, -2.044], [-3.854, 3.854, -0.681], [-3.854, 7.708, -0.681], [3.854, 3.854, -0.681], [0.0, 3.854, -0.681], [-11.561, 11.561, -0.681], [-11.561, 15.415, -0.681], [-3.854, 11.561, -0.681], [-7.708, 11.561, -0.681], [-3.854, 5.781, 0.681], [-3.854, 9.634, 0.681], [0.0, 1.927, 0.681], [0.0, 5.781, 0.681], [-11.561, 13.488, 0.681], [-11.561, 17.342, 0.681], [-7.708, 9.634, 0.681], [-7.708, 13.488, 0.681], [-1.927, 1.927, 2.044], [-1.927, 5.781, 2.044], [-9.634, 17.342, 2.044], [1.927, 1.927, 2.044], [-9.634, 9.634, 2.044], [-9.634, 13.488, 2.044], [-5.781, 5.781, 2.044], [-5.781, 9.634, 2.044], [-1.927, 3.854, 3.406], [-1.927, 7.708, 3.406], [-13.488, 15.415, 3.406], [1.927, 3.854, 3.406], [-9.634, 11.561, 3.406], [-9.634, 15.415, 3.406], [-5.781, 7.708, 3.406], [-5.781, 11.561, 3.406], [3.854, 3.854, 4.769], [0.0, 3.854, 4.769], [-11.561, 11.561, 4.769], [-11.561, 15.415, 4.769], [-3.854, 11.561, 4.769], [-7.708, 11.561, 4.769], [0.0, 7.708, 4.769], [-3.854, 7.708, 4.769], [-0.034, 1.93, 6.095], [-0.021, 5.794, 6.154], [-11.577, 13.491, 6.199], [-11.596, 17.329, 6.171], [-7.695, 9.616, 6.103], [-7.678, 13.497, 6.059], [-3.838, 5.789, 6.173], [-3.799, 9.623, 6.125], [-9.539, 13.489, 7.439], [-5.738, 9.564, 7.427], [-5.783, 13.464, 7.432], [-1.93, 1.94, 7.484], [1.838, 1.943, 7.494], [-1.902, 9.622, 7.567], [-1.924, 5.815, 7.588], [-9.697, 17.344, 7.597], [-5.967, 11.498, 8.689], [-9.52, 11.544, 8.758], [1.826, 3.877, 8.834], [-5.832, 7.726, 8.862], [-13.741, 15.47, 8.891], [-1.824, 3.843, 8.889], [-9.459, 15.316, 8.941], [-1.803, 7.748, 9.007], [-11.318, 11.994, 10.088], [-3.898, 7.677, 10.183], [-7.757, 11.296, 10.28], [3.598, 3.725, 10.353], [0.048, 4.046, 10.403], [0.353, 7.401, 10.45], [-4.702, 11.941, 10.512], [-12.35, 15.854, 10.714], [-10.598, 14.388, 10.706], [-6.278, 7.925, 11.147], [-1.813, 7.952, 11.518], [1.113, 2.525, 12.094], [2.424, 5.17, 12.115], [-2.223, 5.812, 12.226], [0.133, 5.737, 12.253], [-6.828, 14.328, 12.246], [-8.264, 9.847, 12.236], [-12.042, 17.628, 12.323], [-9.668, 17.103, 12.382], [-5.96, 9.778, 12.327], [-6.423, 11.938, 12.315], [-11.206, 12.78, 12.451], [-1.676, 3.649, 12.471], [-14.109, 15.727, 12.507], [-4.304, 6.655, 12.468], [-9.247, 14.71, 12.527], [-2.673, 9.86, 12.475], [1.619, 3.921, 13.914], [-6.349, 8.139, 13.938], [-0.273, 1.996, 14.058], [-4.407, 10.007, 13.99], [-1.463, 7.023, 14.118], [-9.54, 11.306, 14.117], [-12.609, 14.34, 14.224], [-10.726, 16.232, 14.238], [-7.665, 13.231, 14.196], [-3.297, 4.985, 14.226], [-7.067, 10.707, 14.771], [-13.19, 16.816, 14.903], [-10.131, 13.761, 14.916], [-0.807, 4.513, 14.905], [-5.083, 12.593, 14.807], [1.076, 6.376, 14.913], [-1.944, 9.526, 14.862], [-11.32, 18.762, 14.934], [-8.193, 15.701, 14.946], [-3.897, 7.586, 14.932], [-11.671, 15.294, 16.572], [0.704, 2.975, 16.462], [-2.343, 6.045, 16.51], [-5.487, 9.153, 16.363], [-8.574, 12.208, 16.502], [-9.739, 17.228, 16.484], [2.621, 4.886, 16.48], [-0.444, 7.96, 16.498], [-3.541, 11.092, 16.341], [-6.624, 14.151, 16.422], [-14.171, 15.879, 17.282], [-1.788, 3.534, 17.268], [-4.872, 6.64, 17.22], [-7.982, 9.714, 17.194], [-11.081, 12.784, 17.295], [-12.237, 17.81, 17.289], [0.147, 5.463, 17.299], [-2.943, 8.575, 17.218], [-6.056, 11.653, 17.18], [-9.142, 14.713, 17.272], [-12.637, 14.32, 18.899], [-0.273, 2.008, 18.873], [-3.339, 5.073, 18.861], [-6.442, 8.175, 18.758], [-9.52, 11.246, 18.855], [-10.705, 16.245, 18.866], [1.652, 3.939, 18.898], [-1.403, 7.003, 18.875], [-4.508, 10.113, 18.725], [-7.591, 13.176, 18.862], [-11.28, 18.754, 19.718], [1.095, 6.45, 19.695], [-1.988, 9.507, 19.596], [-5.095, 12.618, 19.609], [-8.199, 15.649, 19.648], [-13.196, 16.853, 19.634], [-0.853, 4.5, 19.679], [-3.914, 7.594, 19.576], [-7.011, 10.69, 19.589], [-10.103, 13.74, 19.602]]}, "structure_relaxed_in_r2scan": {"lattice_angstrom": [[3.854, 3.854, 0.0], [-15.415, 15.415, 0.0], [-7.122, 7.256, 34.654]], "species": ["W", "Rh", "Rh", "Rh", "Rh", "Rh", "W", "W", "W", "W", "Rh", "Rh", "Rh", "Rh", "Rh", "Rh", "Rh", "Rh", "Rh", "Rh", "P", "Rh", "P", "Rh", "Rh", "Rh", "P", "P", "Rh", "P", "Rh", "P", "Rh", "P", "P", "Rh", "Rh", "Rh", "Ga", "Ga", "Ga", "Ga", "Ga", "Ga", "Ga", "Ga", "P", "P", "P", "P", "P", "P", "P", "P", "Ga", "Ga", "Ga", "Ga", "Ga", "Ga", "Ga", "Ga", "P", "P", "P", "P", "P", "P", "P", "P", "Ga", "Ga", "Ga", "Ga", "Ga", "Ga", "Ga", "Ga", "P", "P", "P", "P", "P", "P", "P", "P", "Ga", "Ga", "Ga", "Ga", "Ga", "Ga", "Ga", "Ga", "P", "P", "P", "P", "P", "P", "P", "P", "Ga", "Ga", "Ga", "Ga", "Ga", "Ga", "Ga", "Ga", "P", "P", "P", "P", "P", "P", "P", "P", "Ga", "Ga", "Ga", "Ga", "Ga", "Ga", "Ga", "Ga", "P", "P", "P", "P", "P", "P", "P", "P", "Ga", "Ga", "Ga", "Ga", "Ga", "Ga", "Ga", "Ga", "P", "P", "P", "P", "P", "P", "P", "P", "Ga", "Ga", "Ga", "Ga", "Ga", "Ga", "Ga", "Ga", "P", "Rh", "Rh", "P", "P", "P", "Rh", "P", "Rh", "Rh", "P", "P", "Rh", "Rh", "Rh", "Rh", "Rh", "Rh", "P", "Rh", "Rh", "Rh", "Rh", "Rh", "Rh", "Rh", "Rh", "Rh", "Rh", "W", "W", "W", "W", "Rh", "Rh", "Rh", "Rh", "Rh", "W", "Rh", "Rh", "Rh", "Rh", "Rh", "W", "W", "W", "W", "W", "Rh", "Rh", "Rh", "Rh", "Rh", "Rh", "Rh", "Rh", "Rh", "Rh", "Rh", "Rh", "Rh", "Rh", "Rh", "Rh", "Rh", "Rh", "Rh", "Rh", "W", "W", "W", "W", "W", "Rh", "Rh", "Rh", "Rh", "Rh"], "cartesian_positions_angstrom": [[-13.712, 17.35, -13.645], [-2.634, 9.881, -13.541], [-11.843, 19.219, -13.572], [-5.593, 13.143, -13.435], [0.568, 6.898, -13.482], [-8.793, 16.186, -13.411], [-4.51, 8.052, -13.528], [-1.456, 4.936, -13.474], [-7.566, 11.113, -13.365], [-10.68, 14.258, -13.354], [-6.879, 8.526, -12.745], [-2.01, 7.342, -12.708], [-13.227, 14.828, -12.726], [-5.094, 10.506, -12.735], [-4.011, 5.557, -12.807], [1.089, 4.332, -12.665], [-8.167, 13.67, -12.578], [-11.328, 16.798, -12.666], [-0.698, 2.398, -12.671], [-10.128, 11.812, -12.497], [3.244, 4.329, -11.317], [-13.971, 16.843, -11.094], [-0.579, 3.89, -10.938], [-9.797, 15.273, -10.994], [-6.348, 12.193, -11.024], [-3.309, 9.182, -10.921], [-3.946, 6.998, -10.985], [-4.115, 11.437, -10.912], [-11.735, 13.338, -10.868], [-1.097, 8.32, -10.87], [-0.283, 6.199, -10.832], [-12.07, 15.584, -10.846], [-7.944, 9.933, -10.791], [-8.602, 12.101, -10.735], [-7.512, 14.818, -10.662], [-2.703, 4.873, -10.675], [-5.858, 7.883, -10.09], [1.486, 4.06, -9.929], [-9.918, 13.421, -9.071], [1.614, 6.443, -9.28], [-6.057, 10.174, -9.243], [-13.173, 13.309, -8.934], [-9.605, 9.843, -8.933], [-2.178, 9.589, -8.735], [-1.63, 5.906, -8.743], [-13.622, 17.255, -8.694], [-5.8, 7.798, -7.601], [-1.865, 3.937, -7.419], [-9.665, 15.312, -7.527], [1.918, 3.861, -7.544], [-13.519, 15.257, -7.527], [-5.807, 11.713, -7.523], [-9.71, 11.649, -7.472], [-1.922, 7.741, -7.373], [-7.707, 7.723, -6.18], [-7.742, 11.58, -6.149], [-3.804, 3.872, -6.085], [-3.926, 7.704, -6.139], [3.832, 3.841, -6.159], [0.065, 3.839, -6.111], [-11.611, 11.546, -6.124], [-11.57, 15.41, -6.141], [-7.708, 9.634, -4.769], [-7.708, 13.488, -4.769], [-3.854, 5.781, -4.769], [-3.854, 9.634, -4.769], [0.0, 1.927, -4.769], [0.0, 5.781, -4.769], [-11.561, 13.488, -4.769], [-11.561, 17.342, -4.769], [-5.781, 5.781, -3.406], [-5.781, 9.634, -3.406], [-1.927, 1.927, -3.406], [-1.927, 5.781, -3.406], [-9.634, 17.342, -3.406], [1.927, 1.927, -3.406], [-9.634, 9.634, -3.406], [-9.634, 13.488, -3.406], [-5.781, 7.708, -2.044], [-5.781, 11.561, -2.044], [-1.927, 3.854, -2.044], [-1.927, 7.708, -2.044], [-13.488, 15.415, -2.044], [1.927, 3.854, -2.044], [-9.634, 11.561, -2.044], [-9.634, 15.415, -2.044], [-3.854, 3.854, -0.681], [-3.854, 7.708, -0.681], [3.854, 3.854, -0.681], [0.0, 3.854, -0.681], [-11.561, 11.561, -0.681], [-11.561, 15.415, -0.681], [-3.854, 11.561, -0.681], [-7.708, 11.561, -0.681], [-3.854, 5.781, 0.681], [-3.854, 9.634, 0.681], [0.0, 1.927, 0.681], [0.0, 5.781, 0.681], [-11.561, 13.488, 0.681], [-11.561, 17.342, 0.681], [-7.708, 9.634, 0.681], [-7.708, 13.488, 0.681], [-1.927, 1.927, 2.044], [-1.927, 5.781, 2.044], [-9.634, 17.342, 2.044], [1.927, 1.927, 2.044], [-9.634, 9.634, 2.044], [-9.634, 13.488, 2.044], [-5.781, 5.781, 2.044], [-5.781, 9.634, 2.044], [-1.927, 3.854, 3.406], [-1.927, 7.708, 3.406], [-13.488, 15.415, 3.406], [1.927, 3.854, 3.406], [-9.634, 11.561, 3.406], [-9.634, 15.415, 3.406], [-5.781, 7.708, 3.406], [-5.781, 11.561, 3.406], [3.854, 3.854, 4.769], [0.0, 3.854, 4.769], [-11.561, 11.561, 4.769], [-11.561, 15.415, 4.769], [-3.854, 11.561, 4.769], [-7.708, 11.561, 4.769], [0.0, 7.708, 4.769], [-3.854, 7.708, 4.769], [-0.032, 1.934, 6.099], [-0.017, 5.791, 6.157], [-11.585, 13.484, 6.199], [-11.593, 17.332, 6.167], [-7.704, 9.621, 6.102], [-7.682, 13.498, 6.073], [-3.829, 5.787, 6.164], [-3.797, 9.624, 6.125], [-9.555, 13.472, 7.445], [-5.748, 9.568, 7.411], [-5.783, 13.467, 7.444], [-1.925, 1.94, 7.494], [1.844, 1.949, 7.494], [-1.887, 9.619, 7.554], [-1.921, 5.811, 7.588], [-9.705, 17.346, 7.602], [-5.968, 11.496, 8.687], [-9.512, 11.545, 8.791], [1.843, 3.881, 8.848], [-5.806, 7.725, 8.85], [-13.729, 15.479, 8.893], [-1.825, 3.835, 8.914], [-9.481, 15.297, 8.954], [-1.772, 7.75, 8.995], [-11.34, 11.942, 10.105], [-3.882, 7.697, 10.148], [-7.738, 11.335, 10.325], [3.61, 3.727, 10.374], [0.057, 4.021, 10.402], [0.33, 7.409, 10.463], [-4.675, 11.923, 10.499], [-12.348, 15.87, 10.731], [-10.61, 14.383, 10.735], [-6.254, 7.889, 11.16], [-1.842, 7.976, 11.518], [1.104, 2.506, 12.085], [2.393, 5.229, 12.112], [-2.208, 5.833, 12.264], [0.1, 5.726, 12.265], [-6.825, 14.297, 12.226], [-8.261, 9.854, 12.233], [-12.054, 17.64, 12.388], [-9.686, 17.145, 12.375], [-5.975, 9.741, 12.326], [-6.351, 11.916, 12.354], [-11.188, 12.813, 12.459], [-1.695, 3.662, 12.504], [-14.1, 15.708, 12.51], [-4.294, 6.631, 12.415], [-9.204, 14.776, 12.496], [-2.652, 9.838, 12.568], [1.608, 3.945, 13.906], [-6.303, 8.119, 13.949], [-0.277, 1.998, 14.044], [-4.416, 10.008, 14.011], [-1.481, 7.041, 14.131], [-9.542, 11.282, 14.094], [-12.624, 14.343, 14.217], [-10.707, 16.245, 14.228], [-7.655, 13.232, 14.168], [-3.306, 4.998, 14.229], [-7.077, 10.697, 14.738], [-13.194, 16.831, 14.846], [-10.127, 13.752, 14.849], [-0.807, 4.525, 14.897], [-5.058, 12.591, 14.82], [1.078, 6.398, 14.902], [-1.952, 9.521, 14.882], [-11.343, 18.776, 14.909], [-8.187, 15.703, 14.912], [-3.898, 7.565, 14.929], [-11.668, 15.304, 16.523], [0.699, 2.993, 16.44], [-2.344, 6.046, 16.522], [-5.489, 9.15, 16.366], [-8.562, 12.194, 16.449], [-9.737, 17.232, 16.448], [2.619, 4.897, 16.474], [-0.438, 7.962, 16.516], [-3.529, 11.09, 16.353], [-6.614, 14.138, 16.383], [-14.17, 15.888, 17.242], [-1.789, 3.548, 17.274], [-4.858, 6.646, 17.228], [-7.976, 9.701, 17.193], [-11.075, 12.784, 17.241], [-12.238, 17.821, 17.26], [0.144, 5.474, 17.306], [-2.951, 8.565, 17.211], [-6.051, 11.644, 17.168], [-9.138, 14.71, 17.214], [-12.623, 14.318, 18.835], [-0.272, 2.022, 18.844], [-3.331, 5.077, 18.883], [-6.416, 8.184, 18.774], [-9.513, 11.241, 18.802], [-10.701, 16.241, 18.824], [1.65, 3.953, 18.891], [-1.406, 7.007, 18.878], [-4.505, 10.109, 18.724], [-7.584, 13.168, 18.813], [-11.265, 18.769, 19.65], [1.1, 6.456, 19.695], [-1.988, 9.512, 19.577], [-5.093, 12.606, 19.574], [-8.183, 15.637, 19.592], [-13.208, 16.849, 19.583], [-0.846, 4.507, 19.709], [-3.911, 7.613, 19.577], [-7.009, 10.692, 19.566], [-10.092, 13.732, 19.544]]}}, {"contact_face": "(10-11)", "contact_strains_percent": [-0.3, -1.0], "area_angstrom2": 104.0, "formula": "Ga56P61Rh85W24", "electron_barrier_eV": 1.14, "hole_barrier_eV": 1.1, "interface_energy_J_per_m2": 0.68, "k_mesh": [6, 2, 1], "largest_force_eV_per_angstrom": 0.036, "relaxation_settled": true, "thickest_mixed_layer_angstrom": 0.7, "contact_atoms": 109, "contact_atoms_over_3.6_angstrom_from_the_semiconductors": 70, "structure_from_the_learned_potential": {"lattice_angstrom": [[3.854, 3.854, 0.0], [-15.415, 11.561, 0.0], [-7.85, 3.908, 37.328]], "species": ["Rh", "Rh", "Rh", "Rh", "Rh", "Rh", "Rh", "Rh", "W", "Rh", "W", "W", "W", "Rh", "W", "Rh", "W", "Rh", "Rh", "Rh", "Rh", "Rh", "Rh", "Rh", "Rh", "Rh", "Rh", "Rh", "Rh", "Rh", "P", "P", "P", "P", "P", "P", "Ga", "Ga", "Ga", "Ga", "Ga", "Ga", "Ga", "P", "P", "P", "P", "P", "P", "P", "Ga", "Ga", "Ga", "Ga", "Ga", "Ga", "Ga", "P", "P", "P", "P", "P", "P", "P", "Ga", "Ga", "Ga", "Ga", "Ga", "Ga", "Ga", "P", "P", "P", "P", "P", "P", "P", "Ga", "Ga", "Ga", "Ga", "Ga", "Ga", "Ga", "P", "P", "P", "P", "P", "P", "P", "Ga", "Ga", "Ga", "Ga", "Ga", "Ga", "Ga", "P", "P", "P", "P", "P", "P", "P", "Ga", "Ga", "Ga", "Ga", "Ga", "Ga", "Ga", "P", "P", "P", "P", "P", "P", "P", "Ga", "Ga", "Ga", "Ga", "Ga", "Ga", "Ga", "P", "P", "P", "P", "P", "P", "P", "Ga", "Ga", "Ga", "Ga", "Ga", "Ga", "Ga", "Rh", "P", "P", "P", "P", "P", "P", "Rh", "Rh", "Rh", "Rh", "Rh", "Rh", "Rh", "Rh", "Rh", "Rh", "Rh", "Rh", "W", "Rh", "W", "Rh", "Rh", "W", "W", "W", "Rh", "W", "Rh", "Rh", "Rh", "Rh", "Rh", "Rh", "Rh", "Rh", "Rh", "Rh", "Rh", "Rh", "Rh", "Rh", "W", "W", "W", "Rh", "Rh", "Rh", "W", "W", "W", "Rh", "Rh", "Rh", "Rh", "Rh", "Rh", "Rh", "Rh", "Rh", "Rh", "Rh", "Rh", "Rh", "Rh", "Rh", "W", "W", "W", "Rh", "Rh", "Rh", "W", "W", "W", "Rh", "Rh", "Rh", "Rh", "Rh", "Rh", "Rh", "Rh", "Rh"], "cartesian_positions_angstrom": [[3.805, 3.884, -14.521], [1.87, 1.949, -14.514], [-4.54, 4.496, -14.446], [-2.62, 6.424, -14.446], [-7.112, 10.921, -14.425], [-9.04, 8.999, -14.406], [-11.46, 9.483, -13.385], [1.446, 4.318, -13.385], [-0.498, 2.406, -13.371], [-5.01, 6.894, -13.287], [-9.506, 11.361, -13.325], [-3.08, 8.824, -13.221], [-0.375, 6.123, -13.027], [-11.364, 13.257, -13.021], [-13.261, 11.348, -12.971], [-2.35, 4.214, -12.93], [-6.806, 8.708, -12.847], [-8.776, 6.824, -12.83], [-2.751, 6.61, -11.74], [-7.372, 11.167, -11.721], [-4.744, 4.657, -11.723], [-0.176, 0.148, -11.726], [-9.279, 9.273, -11.632], [1.749, 2.133, -11.676], [-11.259, 11.245, -11.265], [-9.362, 13.193, -11.279], [-0.231, 4.026, -11.259], [-2.195, 2.087, -11.246], [-6.668, 6.615, -11.083], [-4.73, 8.533, -11.07], [-0.548, 6.42, -10.565], [-11.559, 13.469, -10.506], [-7.174, 9.144, -10.432], [-11.203, 9.116, -10.253], [-0.057, 1.907, -10.286], [-4.426, 6.361, -10.205], [-13.447, 13.504, -8.923], [-2.266, 5.947, -8.933], [-5.307, 9.531, -8.83], [-9.294, 9.517, -8.908], [-9.551, 13.433, -8.837], [-2.037, 1.971, -8.818], [-6.305, 5.867, -8.708], [-2.011, 3.953, -7.572], [-13.454, 11.551, -7.552], [-9.555, 11.479, -7.549], [1.905, 3.861, -7.518], [-9.518, 7.629, -7.523], [-2.021, 7.769, -7.476], [-5.795, 7.733, -7.36], [-7.638, 11.547, -6.157], [-3.877, 7.694, -6.067], [-7.699, 7.72, -6.063], [-0.051, 3.869, -6.155], [-3.9, 3.874, -6.145], [-11.517, 11.541, -6.155], [0.009, 0.004, -6.147], [-11.561, 9.634, -4.769], [-7.708, 5.781, -4.769], [-7.708, 9.634, -4.769], [0.0, 5.781, -4.769], [-3.854, 5.781, -4.769], [-11.561, 13.488, -4.769], [0.0, 1.927, -4.769], [-5.781, 9.634, -3.406], [-1.927, 5.781, -3.406], [-5.781, 5.781, -3.406], [1.927, 1.927, -3.406], [-1.927, 1.927, -3.406], [-9.634, 9.634, -3.406], [-9.634, 13.488, -3.406], [-9.634, 7.708, -2.044], [-1.927, 7.708, -2.044], [-5.781, 7.708, -2.044], [1.927, 3.854, -2.044], [-1.927, 3.854, -2.044], [-9.634, 11.561, -2.044], [-13.488, 11.561, -2.044], [-3.854, 7.708, -0.681], [0.0, 3.854, -0.681], [-3.854, 3.854, -0.681], [-11.561, 11.561, -0.681], [0.0, 0.0, -0.681], [-7.708, 7.708, -0.681], [-7.708, 11.561, -0.681], [-7.708, 5.781, 0.681], [0.0, 5.781, 0.681], [-3.854, 5.781, 0.681], [-11.561, 13.488, 0.681], [0.0, 1.927, 0.681], [-7.708, 9.634, 0.681], [-11.561, 9.634, 0.681], [-1.927, 5.781, 2.044], [1.927, 1.927, 2.044], [-1.927, 1.927, 2.044], [-9.634, 9.634, 2.044], [-9.634, 13.488, 2.044], [-5.781, 5.781, 2.044], [-5.781, 9.634, 2.044], [-1.927, 7.708, 3.406], [1.927, 3.854, 3.406], [-1.927, 3.854, 3.406], [-9.634, 11.561, 3.406], [-13.488, 11.561, 3.406], [-5.781, 7.708, 3.406], [-9.634, 7.708, 3.406], [0.0, 3.854, 4.769], [-11.561, 11.561, 4.769], [0.0, 0.0, 4.769], [-7.708, 7.708, 4.769], [-7.708, 11.561, 4.769], [-3.854, 3.854, 4.769], [-3.854, 7.708, 4.769], [-0.02, 5.794, 6.173], [-11.555, 13.478, 6.178], [-0.019, 1.937, 6.183], [-7.739, 9.63, 6.094], [-11.55, 9.624, 6.167], [-3.82, 5.78, 6.096], [-7.702, 5.78, 6.081], [-5.8, 9.605, 7.378], [-5.752, 5.792, 7.39], [1.924, 1.956, 7.542], [-9.604, 9.568, 7.524], [-9.612, 13.407, 7.547], [-1.963, 5.871, 7.538], [-1.965, 1.994, 7.562], [-5.727, 7.7, 8.69], [-9.56, 7.58, 8.825], [-13.417, 11.525, 8.89], [1.925, 3.897, 8.942], [-2.018, 7.849, 8.889], [-2.07, 3.961, 8.93], [-9.501, 11.446, 8.952], [-7.585, 7.184, 10.032], [-0.143, 4.237, 10.155], [-11.46, 11.417, 10.22], [-3.959, 8.247, 10.204], [0.176, 0.19, 10.303], [-7.507, 11.157, 10.304], [-4.012, 4.283, 10.307], [1.894, 3.375, 11.403], [-7.147, 8.995, 11.589], [-0.573, 6.152, 11.605], [-11.607, 13.363, 11.652], [-4.36, 6.303, 11.811], [0.019, 1.928, 11.959], [-10.924, 8.986, 11.962], [-6.884, 6.741, 12.436], [-4.969, 8.677, 12.457], [-2.291, 2.146, 12.585], [-9.429, 13.128, 12.655], [-11.352, 11.176, 12.65], [-0.447, 4.126, 12.678], [-4.223, 4.158, 13.02], [-11.292, 15.08, 13.136], [-8.838, 8.663, 13.126], [-2.352, 6.086, 13.107], [-6.872, 10.646, 13.152], [-13.218, 13.094, 13.272], [1.699, 3.984, 14.268], [-2.819, 8.506, 14.216], [-4.801, 6.596, 14.239], [-9.257, 11.042, 14.355], [-0.216, 2.022, 14.346], [-11.221, 9.149, 14.438], [-8.52, 6.474, 14.617], [-2.137, 3.901, 14.712], [-6.607, 8.386, 14.684], [-11.05, 12.88, 14.809], [-13.012, 10.955, 14.824], [-0.158, 5.822, 14.771], [-4.5, 4.376, 15.79], [-2.575, 6.3, 15.807], [-8.99, 8.853, 15.86], [-7.054, 10.772, 15.864], [-11.55, 15.272, 15.911], [-13.464, 13.345, 15.942], [-10.838, 10.722, 16.486], [-4.416, 8.154, 16.346], [-1.84, 1.708, 16.418], [-8.917, 12.63, 16.491], [-6.35, 6.222, 16.354], [0.101, 3.646, 16.411], [-13.238, 11.186, 17.536], [-6.807, 8.607, 17.44], [-0.388, 6.044, 17.444], [-11.309, 13.12, 17.537], [-8.737, 6.686, 17.437], [-2.319, 4.122, 17.433], [2.268, 3.395, 18.048], [-10.569, 8.519, 18.029], [-4.156, 5.959, 17.957], [0.338, 1.462, 18.061], [-8.652, 10.45, 18.037], [-2.226, 7.883, 17.966], [-0.13, 3.865, 19.103], [-9.12, 12.854, 19.152], [-6.547, 6.43, 19.044], [-2.059, 1.938, 19.107], [-11.051, 10.928, 19.152], [-4.624, 8.354, 19.043], [-12.897, 12.77, 19.681], [-6.465, 10.193, 19.595], [-3.898, 3.774, 19.585], [-10.967, 14.699, 19.685], [-8.39, 8.268, 19.599], [-1.971, 5.701, 19.588], [0.122, 1.678, 20.756], [-8.869, 10.671, 20.725], [-2.44, 8.1, 20.663], [2.047, 3.613, 20.746], [-10.787, 8.738, 20.716], [-4.368, 6.175, 20.649], [0.214, 5.443, 21.25], [-12.638, 10.59, 21.297], [-6.198, 8.01, 21.197], [-1.711, 3.511, 21.264], [-10.709, 12.51, 21.306], [-4.27, 9.934, 21.197], [-2.184, 5.937, 22.259], [-11.18, 14.909, 22.374], [-8.595, 8.463, 22.272], [-4.124, 3.996, 22.252], [-13.101, 12.988, 22.372], [-6.653, 10.403, 22.265]]}, "structure_relaxed_in_r2scan": {"lattice_angstrom": [[3.854, 3.854, 0.0], [-15.415, 11.561, 0.0], [-7.842, 3.898, 37.283]], "species": ["Rh", "Rh", "Rh", "Rh", "Rh", "Rh", "Rh", "Rh", "W", "Rh", "W", "W", "W", "Rh", "W", "Rh", "W", "Rh", "Rh", "Rh", "Rh", "Rh", "Rh", "Rh", "Rh", "Rh", "Rh", "Rh", "Rh", "Rh", "P", "P", "P", "P", "P", "P", "Ga", "Ga", "Ga", "Ga", "Ga", "Ga", "Ga", "P", "P", "P", "P", "P", "P", "P", "Ga", "Ga", "Ga", "Ga", "Ga", "Ga", "Ga", "P", "P", "P", "P", "P", "P", "P", "Ga", "Ga", "Ga", "Ga", "Ga", "Ga", "Ga", "P", "P", "P", "P", "P", "P", "P", "Ga", "Ga", "Ga", "Ga", "Ga", "Ga", "Ga", "P", "P", "P", "P", "P", "P", "P", "Ga", "Ga", "Ga", "Ga", "Ga", "Ga", "Ga", "P", "P", "P", "P", "P", "P", "P", "Ga", "Ga", "Ga", "Ga", "Ga", "Ga", "Ga", "P", "P", "P", "P", "P", "P", "P", "Ga", "Ga", "Ga", "Ga", "Ga", "Ga", "Ga", "P", "P", "P", "P", "P", "P", "P", "Ga", "Ga", "Ga", "Ga", "Ga", "Ga", "Ga", "Rh", "P", "P", "P", "P", "P", "P", "Rh", "Rh", "Rh", "Rh", "Rh", "Rh", "Rh", "Rh", "Rh", "Rh", "Rh", "Rh", "W", "Rh", "W", "Rh", "Rh", "W", "W", "W", "Rh", "W", "Rh", "Rh", "Rh", "Rh", "Rh", "Rh", "Rh", "Rh", "Rh", "Rh", "Rh", "Rh", "Rh", "Rh", "W", "W", "W", "Rh", "Rh", "Rh", "W", "W", "W", "Rh", "Rh", "Rh", "Rh", "Rh", "Rh", "Rh", "Rh", "Rh", "Rh", "Rh", "Rh", "Rh", "Rh", "Rh", "W", "W", "W", "Rh", "Rh", "Rh", "W", "W", "W", "Rh", "Rh", "Rh", "Rh", "Rh", "Rh", "Rh", "Rh", "Rh"], "cartesian_positions_angstrom": [[3.784, 3.878, -14.498], [1.855, 1.949, -14.463], [-4.545, 4.497, -14.445], [-2.624, 6.429, -14.464], [-7.099, 10.91, -14.412], [-9.034, 8.998, -14.382], [-11.476, 9.467, -13.416], [1.423, 4.331, -13.346], [-0.517, 2.398, -13.322], [-5.011, 6.894, -13.305], [-9.504, 11.366, -13.292], [-3.065, 8.822, -13.199], [-0.424, 6.15, -13.01], [-11.36, 13.233, -13.001], [-13.268, 11.343, -12.924], [-2.347, 4.227, -12.927], [-6.82, 8.727, -12.801], [-8.77, 6.812, -12.813], [-2.759, 6.603, -11.792], [-7.379, 11.176, -11.711], [-4.714, 4.666, -11.72], [-0.174, 0.166, -11.753], [-9.309, 9.279, -11.643], [1.751, 2.117, -11.65], [-11.266, 11.224, -11.26], [-9.359, 13.182, -11.269], [-0.224, 4.038, -11.24], [-2.262, 2.1, -11.197], [-6.612, 6.612, -11.112], [-4.688, 8.505, -11.093], [-0.608, 6.431, -10.554], [-11.546, 13.443, -10.504], [-7.218, 9.183, -10.423], [-11.205, 9.122, -10.213], [-0.095, 1.926, -10.279], [-4.362, 6.355, -10.161], [-13.422, 13.508, -8.955], [-2.273, 5.926, -8.9], [-5.326, 9.529, -8.873], [-9.3, 9.506, -8.907], [-9.558, 13.446, -8.822], [-2.008, 1.957, -8.784], [-6.291, 5.866, -8.735], [-2.004, 3.944, -7.546], [-13.459, 11.568, -7.557], [-9.551, 11.477, -7.554], [1.912, 3.84, -7.52], [-9.518, 7.619, -7.525], [-2.019, 7.773, -7.476], [-5.803, 7.738, -7.38], [-7.638, 11.548, -6.164], [-3.884, 7.693, -6.079], [-7.7, 7.719, -6.07], [-0.042, 3.863, -6.156], [-3.901, 3.872, -6.143], [-11.517, 11.542, -6.164], [0.01, 0.003, -6.154], [-11.561, 9.634, -4.769], [-7.708, 5.781, -4.769], [-7.708, 9.634, -4.769], [0.0, 5.781, -4.769], [-3.854, 5.781, -4.769], [-11.561, 13.488, -4.769], [0.0, 1.927, -4.769], [-5.781, 9.634, -3.406], [-1.927, 5.781, -3.406], [-5.781, 5.781, -3.406], [1.927, 1.927, -3.406], [-1.927, 1.927, -3.406], [-9.634, 9.634, -3.406], [-9.634, 13.488, -3.406], [-9.634, 7.708, -2.044], [-1.927, 7.708, -2.044], [-5.781, 7.708, -2.044], [1.927, 3.854, -2.044], [-1.927, 3.854, -2.044], [-9.634, 11.561, -2.044], [-13.488, 11.561, -2.044], [-3.854, 7.708, -0.681], [0.0, 3.854, -0.681], [-3.854, 3.854, -0.681], [-11.561, 11.561, -0.681], [0.0, 0.0, -0.681], [-7.708, 7.708, -0.681], [-7.708, 11.561, -0.681], [-7.708, 5.781, 0.681], [0.0, 5.781, 0.681], [-3.854, 5.781, 0.681], [-11.561, 13.488, 0.681], [0.0, 1.927, 0.681], [-7.708, 9.634, 0.681], [-11.561, 9.634, 0.681], [-1.927, 5.781, 2.044], [1.927, 1.927, 2.044], [-1.927, 1.927, 2.044], [-9.634, 9.634, 2.044], [-9.634, 13.488, 2.044], [-5.781, 5.781, 2.044], [-5.781, 9.634, 2.044], [-1.927, 7.708, 3.406], [1.927, 3.854, 3.406], [-1.927, 3.854, 3.406], [-9.634, 11.561, 3.406], [-13.488, 11.561, 3.406], [-5.781, 7.708, 3.406], [-9.634, 7.708, 3.406], [0.0, 3.854, 4.769], [-11.561, 11.561, 4.769], [0.0, 0.0, 4.769], [-7.708, 7.708, 4.769], [-7.708, 11.561, 4.769], [-3.854, 3.854, 4.769], [-3.854, 7.708, 4.769], [-0.02, 5.797, 6.169], [-11.549, 13.476, 6.163], [-0.017, 1.94, 6.172], [-7.731, 9.628, 6.096], [-11.55, 9.626, 6.16], [-3.824, 5.782, 6.099], [-7.703, 5.78, 6.084], [-5.798, 9.6, 7.398], [-5.757, 5.795, 7.401], [1.931, 1.946, 7.529], [-9.605, 9.574, 7.519], [-9.614, 13.424, 7.544], [-1.961, 5.871, 7.542], [-1.96, 1.987, 7.564], [-5.73, 7.694, 8.72], [-9.552, 7.59, 8.828], [-13.429, 11.538, 8.894], [1.94, 3.887, 8.917], [-2.038, 7.85, 8.893], [-2.074, 3.963, 8.936], [-9.512, 11.459, 8.929], [-7.59, 7.199, 10.073], [-0.127, 4.25, 10.142], [-11.471, 11.439, 10.202], [-3.972, 8.228, 10.25], [0.146, 0.223, 10.3], [-7.531, 11.161, 10.266], [-4.032, 4.264, 10.307], [1.86, 3.314, 11.313], [-7.148, 9.07, 11.563], [-0.556, 6.147, 11.6], [-11.576, 13.348, 11.655], [-4.322, 6.275, 11.815], [0.042, 1.932, 11.993], [-10.92, 8.938, 11.952], [-6.89, 6.803, 12.482], [-4.995, 8.718, 12.496], [-2.284, 2.126, 12.603], [-9.439, 13.156, 12.646], [-11.348, 11.13, 12.616], [-0.453, 4.131, 12.689], [-4.207, 4.132, 13.046], [-11.345, 15.11, 13.134], [-8.832, 8.701, 13.125], [-2.341, 6.089, 13.121], [-6.887, 10.648, 13.215], [-13.223, 13.146, 13.285], [1.674, 3.984, 14.273], [-2.832, 8.518, 14.217], [-4.788, 6.586, 14.212], [-9.257, 11.055, 14.361], [-0.247, 2.042, 14.362], [-11.203, 9.126, 14.414], [-8.528, 6.496, 14.605], [-2.136, 3.91, 14.7], [-6.608, 8.392, 14.71], [-11.06, 12.87, 14.771], [-13.016, 10.954, 14.787], [-0.172, 5.822, 14.811], [-4.508, 4.39, 15.79], [-2.584, 6.317, 15.817], [-8.996, 8.854, 15.869], [-7.056, 10.775, 15.887], [-11.561, 15.263, 15.896], [-13.474, 13.326, 15.941], [-10.839, 10.725, 16.465], [-4.413, 8.154, 16.343], [-1.847, 1.702, 16.421], [-8.911, 12.633, 16.473], [-6.34, 6.223, 16.356], [0.102, 3.638, 16.411], [-13.245, 11.182, 17.505], [-6.799, 8.6, 17.438], [-0.391, 6.05, 17.446], [-11.307, 13.114, 17.522], [-8.73, 6.679, 17.442], [-2.317, 4.123, 17.435], [2.264, 3.393, 18.029], [-10.572, 8.52, 18.009], [-4.155, 5.959, 17.94], [0.333, 1.461, 18.054], [-8.656, 10.458, 18.04], [-2.228, 7.892, 17.974], [-0.134, 3.866, 19.083], [-9.128, 12.855, 19.125], [-6.553, 6.428, 19.039], [-2.06, 1.94, 19.091], [-11.056, 10.926, 19.117], [-4.628, 8.351, 19.038], [-12.897, 12.763, 19.661], [-6.46, 10.188, 19.594], [-3.894, 3.77, 19.582], [-10.967, 14.69, 19.664], [-8.383, 8.26, 19.587], [-1.965, 5.7, 19.59], [0.123, 1.678, 20.748], [-8.866, 10.668, 20.702], [-2.439, 8.096, 20.66], [2.056, 3.606, 20.714], [-10.778, 8.732, 20.676], [-4.37, 6.169, 20.633], [0.218, 5.438, 21.229], [-12.648, 10.593, 21.263], [-6.203, 8.002, 21.198], [-1.709, 3.513, 21.243], [-10.714, 12.516, 21.266], [-4.271, 9.931, 21.183], [-2.196, 5.935, 22.247], [-11.18, 14.912, 22.344], [-8.596, 8.466, 22.251], [-4.131, 3.987, 22.239], [-13.099, 12.983, 22.347], [-6.653, 10.398, 22.25]]}}], "notes_on_the_results": {"notes": ["in cells 1 and 2 the two interfaces together are rich in the semiconductor's anions, as the search could choose among a face's endings and add atoms; a real contact with fewer to draw on could have another barrier", "the search could add or remove atoms at the chemical potentials given, as if from a reservoir, and the interface energy includes what that gained; had the two crystals been their only source, with pure elements left over, the same cells would give 1.03 J/m², or less if those elements reacted in turn"]}, "run_times": ["structure search with the learned potential PET-MAD, 4 runs (171 to 237 atoms): 929 to 1,787 s each on 16 vCPUs (AMD EPYC).", "r²SCAN relaxation in our DFT code, 2 runs (226 to 237 atoms): 572 to 2,054 s each on 60 vCPUs (Intel Xeon).", "r²SCAN single point in our DFT code (237 atoms): 711 s on 60 vCPUs (AMD EPYC).", "r²SCAN single point in our DFT code (226 atoms): 266 s on 60 vCPUs (AMD EPYC)."]}